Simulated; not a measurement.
{"fragment": "CH3Cl", "formula": "CH3Cl", "face": "ε-TaN(10-11)", "about": "Part of a network of reactions for the thermal atomic layer deposition of TaN on itself. The slab was cut from the crystal at rev-vdW-DF2's lattice (a = 5.210, c = 2.913 Å), and is 9.2 Å thick, with its lowest 58% of atoms held and N outermost. In rev-vdW-DF2 it had the lowest surface energy of 12 endings with the film's own formula, of 4 low-index faces that aren't polar, each in its smallest cell. In rev-vdW-DF2's tests of this slab with Cl, CO and an adatom, a finer k-mesh than the energies' moved an energy of adsorption by up to 0.02 eV (0.7%), a wider cell (where the site was the same) by 0.006 eV (0.3%), and more held layers by 0.03 eV (1.1%), where the percentages are of those energies' mean size. Vibrations are taken on a rigid slab, so by the reduced mass the stretch of a bond to one of its N, other than H's, can be a quarter or more too low. The film is taken to be this form of the crystal, though it may grow in another, or be amorphous.", "method": "Plane-wave PAW DFT. rev-vdW-DF2 made the structures and vibrations, from starts that learned potentials proposed, and r²SCAN+rVV10, optB88-vdW and RPBE are single points on those structures. optB88-vdW is close kin to rev-vdW-DF2, so their agreement shows little, and RPBE has no dispersion, so it binds large fragments too weakly. A star marks what is adsorbed. Each fragment is alone in its cell on a clean face, where a film that grows is crowded and rough. Energies are electronic, with no zero-point energy unless they say so. The slab is Ta48N48, with its lowest 56 atoms held, in a cell of 1.12 nm² by 25 Å, with a dipole correction. Its k-mesh is 2×2 shifted for structures and 3×3 shifted for energies, which are extrapolated from a Gaussian smearing of 0.2 eV. Each energy had a search for lower electronic states. rev-vdW-DF2's also tested for a magnet, and the other methods have spin only where it found one. Free molecules and solids were relaxed in rev-vdW-DF2 too, in cells and meshes of their own, and each method has one cutoff for them and the slab. Atoms count as bonded within 1.22 times the sum of their covalent radii plus 0.1 Å, and hollows of different stacking aren't told apart. Wavenumbers are with the slab held still, so by the reduced mass the stretch of a bond to one of its atoms is too low, by up to about half where that atom is much the lighter.", "search": "The learned potential PET-MAD relaxed 40 starts, which were made by docking it at random sites. It then tried 16 changes to the lowest. Another learned potential relaxed 96 more starts. DFT relaxed 5 of the proposed structures.", "known_errors": ["Against 9 binding energies of H, O and small molecules on Ru, Rh and Ir, derived from measurements, the mean absolute error was 0.33 eV (29% of the mean size) in rev-vdW-DF2, 0.49 (43%) in r²SCAN+rVV10, 0.33 (29%) in optB88-vdW and 0.29 (25%) in RPBE. In rev-vdW-DF2, all of them were too strong. RPBE's error is mostly that of NH₃ and two alkanes, which it binds too weakly or not at all. In rev-vdW-DF2, 7 differences between them of over 0.2 eV (0.61 on average) were 25% off, and 100% had the right sign. So rev-vdW-DF2 missed our pass mark (0.2 eV and 25%, with differences under 50% off and 85% right in sign). Trends between faces are barely tested. No measured case had a halogen, a precursor or a large ligand, or was on Mo or a compound.", "A random 75 early fragments were searched again, about three times as hard and from another seed. In rev-vdW-DF2 that found a state over 0.1 eV lower (3% of a mean formation energy) in 6 of them, by at most 0.8 eV. The larger ones among them had had about 50 to 65 starts on PET-MAD, where later ones have 112."], "adsorption_energy_eV": {"reaction": "CH3Cl(g) → CH3Cl*", "rev-vdW-DF2": -1.12, "r²SCAN+rVV10": -1.26, "optB88-vdW": -1.18, "RPBE": -0.46, "range": "0.80 eV, 80% of their mean size (0.14 eV without RPBE)", "signs": "agree"}, "formation_energy_eV": {"reaction": "CH4(g) + HCl(g) → CH3Cl* + H2(g)", "rev-vdW-DF2": -0.28, "r²SCAN+rVV10": -0.32, "optB88-vdW": -0.36, "RPBE": 0.48, "range": "0.84 eV, 233% of their mean size (0.08 eV without RPBE)", "signs": "differ, but only by RPBE's"}, "desorption": {"about": "Whole, by detailed balance with an ideal gas, assuming that every collision sticks with no barrier, on 15 sites a nm². It may react sooner. The adsorbate's atoms vibrate harmonically on a rigid slab, with imaginary modes and those under 50 cm⁻¹ raised to that, which understates the entropy of what is loosely bound.", "°C": [200, 300, 400], "rev-vdW-DF2_zero_point_change_on_adsorbing_eV": 0.02, "free_energy_of_adsorption_at_10_Pa_eV": {"rev-vdW-DF2": [0.0, 0.22, 0.44], "r²SCAN+rVV10": [-0.14, 0.08, 0.3], "optB88-vdW": [-0.06, 0.16, 0.38], "RPBE": [0.66, 0.88, 1.1]}, "log10_rate_constant_per_s": {"rev-vdW-DF2": [4.1, 6.0, 7.3], "r²SCAN+rVV10": [2.6, 4.7, 6.2], "optB88-vdW": [3.4, 5.5, 6.8], "RPBE": [11.1, 11.8, 12.2], "range": [8.5, 7.1, 6.0], "range_without_RPBE": [1.5, 1.3, 1.1]}}, "in_rev-vdW-DF2": {"bonded": "Cl to 1 Ta", "bonds_to_the_slab_Å": {"Cl5–Ta(s)": [2.52]}, "own_bonds_Å": {"C1–H2": 1.09, "C1–H3": 1.09, "C1–H4": 1.09, "C1–Cl5": 1.87}, "bader_charge_e": -0.1, "bader_charges_e": {"C1": 0.05, "H2": 0.06, "H3": 0.06, "H4": 0.1, "Cl5": -0.36}, "work_function_eV": {"clean": 4.28, "with_it": 3.68}, "d_band_centre_of_the_bonded_atoms_when_clean_eV": 0.78, "largest_move_of_a_slab_atom_Å": 0.05, "wavenumbers_cm-1": "50 71 106 125 158 217 479 945 947 1261 1400 1409 2971 3093 3101", "poses_and_their_eV_above_it_on_the_structures_mesh": [["Cl to 1 Ta", 0.0], ["Cl to 1 Ta", 0.14]], "structure_Å": "C1 0.00 0.00 2.52; H2 -0.09 -0.40 3.53; H3 0.38 1.02 2.50; H4 -0.91 -0.13 1.92; Cl5 1.29 -1.06 1.67; Ta(s) 1.99 -0.03 -0.52"}, "run_times": ["a search for a fragment's poses with the learned potential PET-MAD (101 atoms): 189 s on 16 vCPUs (AMD EPYC).", "relaxations with a learned potential, and not DFT (101 atoms): 19 s on one shared H100.", "rev-vdW-DF2 relaxation of a slab, 6 runs (96 to 101 atoms): 72 to 542 s each on 16 vCPUs (AMD EPYC, Intel Xeon).", "rev-vdW-DF2 single point on a slab, with a search for lower electronic states, 3 runs (96 to 101 atoms): 51 to 1,028 s each on 16 vCPUs (AMD EPYC, Intel Xeon).", "r²SCAN+rVV10 single point on a slab, with a search for lower electronic states, 2 runs (96 to 101 atoms): 514 to 883 s each on 16 vCPUs (Intel Xeon).", "optB88-vdW single point on a slab, with a search for lower electronic states, 2 runs (96 to 101 atoms): 78 to 120 s each on 16 vCPUs (AMD EPYC).", "RPBE single point on a slab, with a search for lower electronic states, 2 runs (96 to 101 atoms): 142 to 153 s each on 16 vCPUs (Intel Xeon).", "rev-vdW-DF2 force constants of an adsorbate by finite differences in the DFT code (101 atoms): 978 s on 16 vCPUs (Intel Xeon)."]}